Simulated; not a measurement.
{"formula": "C5H4ClNO2", "space_group": "P2_1/c", "property": "orbital make-up of the electronic states", "method": {"name": "r²SCAN+rVV10, with Löwdin's projections of the states", "program": "our DFT code", "known_error": "In our tests on 61 crystals, our DFT code and VASP agreed within 0.05 eV on a centre and 1 point on a share nine times in ten, but another choice of orbitals often changes a share by 10 to 60% of itself, and typically moves a centre by 0.1 eV, or by 0.3 for an early metal's d and 0.7 for a metal's p."}, "notes": ["Our DFT code projects the states on free atoms' orbitals, made orthogonal by Löwdin's method, and our own script averages over energy, so counts and shares are approximate.", "A shell's centre is the mean energy of the middle 80% of its filled states, over all its element's atoms, and its marks are the means around their 10% and 90% points. Its count includes its share of the bonds, so a formally empty shell has one too.", "Energies are from the valence-band top, and states are counted down to −12 eV. A shell may have gaps between its marks, so its centre is a mean and needn't be a level. Weight in a distant band can pull a mark far out, and the centre too.", "The shares of the highest filled and the lowest empty state are means over any states that are degenerate with them. Those within 0.3 eV can differ, since a flatter band nearby can outweigh that state.", "The rest of the states lies in shells that aren't named, such as most elements' outer s, or in no orbital, as between the atoms.", "The remaining notes are on the crystal's structure and ground state.", "In a crystal of molecules, the gap in r²SCAN+rVV10 was typically 35 to 45% narrower than by G₀W₀ in our tests."], "caution": "Some of these results are doubtful; see the notes after them.", "structure": {"cell": {"a": 9.203, "b": 4.965, "c": 13.536, "beta": 116.32}, "sites": [["C", "4e", 0.0139, 0.1072, 0.1624], ["C", "4e", 0.0634, 0.6272, 0.6326], ["C", "4e", 0.1577, 0.6024, 0.3858], ["C", "4e", 0.2015, 0.1351, 0.9419], ["C", "4e", 0.2138, 0.7485, 0.6511], ["H", "4e", 0.0928, 0.2625, 0.2136], ["H", "4e", 0.2095, 0.5544, 0.1154], ["H", "4e", 0.2383, 0.7529, 0.3806], ["H", "4e", 0.4669, 0.1776, 0.271], ["O", "4e", 0.0719, 0.2215, 0.4324], ["O", "4e", 0.3572, 0.0984, 0.2511], ["N", "4e", 0.3571, 0.6494, 0.705], ["Cl", "4e", 0.3843, 0.225, 0.5193]], "relaxed_in": "r²SCAN+rVV10", "starting_structure": "a measured one from the Crystallography Open Database"}, "values": {"filled_shells": {"C 2p": {"electrons_per_atom": 2.6, "centre_eV": -5.46, "lower_mark_eV": -10.2, "upper_mark_eV": -1.1}, "H 1s": {"electrons_per_atom": 0.6, "centre_eV": -7.0, "lower_mark_eV": -10.6, "upper_mark_eV": -4.6}, "O 2p": {"electrons_per_atom": 4.3, "centre_eV": -5.38, "lower_mark_eV": -9.7, "upper_mark_eV": -1.6}, "N 2p": {"electrons_per_atom": 3.2, "centre_eV": -4.63, "lower_mark_eV": -8.8, "upper_mark_eV": -0.7}, "Cl 3p": {"electrons_per_atom": 5.0, "centre_eV": -4.12, "lower_mark_eV": -7.7, "upper_mark_eV": -2.2}}, "shares_within_0.3_eV_of_the_valence_band_top_percent": {"C 2p": 55, "N 2p": 17, "O 2p": 17, "Cl 3p": 10, "the rest": 1}, "shares_within_0.3_eV_of_the_conduction_band_bottom_percent": {"C 2p": 56, "N 2p": 25, "O 2p": 13, "Cl 3p": 2, "the rest": 4}, "shares_of_the_highest_filled_state_percent": {"C 2p": 50, "O 2p": 20, "N 2p": 20, "Cl 3p": 9, "the rest": 1}, "shares_of_the_lowest_empty_state_percent": {"C 2p": 53, "N 2p": 25, "O 2p": 16, "Cl 3p": 1, "the rest": 4}}, "ground_state": {"method": "r²SCAN+rVV10", "program": "our DFT code", "energy_above_hull_meV_per_atom": 490, "magnetic_order": "none"}, "notes_on_the_results": {"notes": ["What a shell has below the lowest energy that is counted, as in the 2s bands of N, O and F, is left out, so its count can be short. That limit may run through a band here, so the marks and centres of C 2p and H 1s may depend on it.", "The remaining notes are on the crystal's structure and ground state.", "Its volume ends 8% smaller than in the measured structure from which it began. The calculation leaves out thermal and zero-point expansion.", "Another structure of this formula, in space group P2_1/c too, made of separate C₅H₄O₂NCl molecules whose atoms are bonded differently, lies 214 meV per atom below the crystal."]}, "run_times": {"this_property": ["Our DFT code, r²SCAN+rVV10 single point with density of states (52 atoms, 45 k-points, 385-point k-mesh for the density of states): 56 s on 16 vCPUs (AMD EPYC)."]}}